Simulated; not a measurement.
{"formula": "BaCa2Si3O9", "space_group": "P-1", "property": "surface energy and band edges", "of": {"face": "(1 0 0)", "termination": "O, with O at 0.61 Å and O at 0.71 Å beneath it as cut"}, "method": {"name": "r²SCAN on a slab, with HSE06 for the band edges that are marked so", "program": "dft", "known_error": "In our tests on ten faces, ionisation energies were on average 0.4 eV off in HSE06 and 0.8 in r²SCAN, and up to 1.1 and 1.7 too low (MgO), and seven faces' affinities 0.3 and 0.4 eV off on average, and up to 0.9 and 1.2; the surface energy is untested."}, "notes": ["The band edges are the crystal's own, and leave out the face's states in the gap.", "The cut breaks 9.2 Ba–O (2.55 to 2.85 Å) and 9.2 Ca–O (2.33 to 2.82 Å) bonds per nm², for the two new faces together.", "The slab is bare and stoichiometric. A learned potential (PET-OMat) chose its cut and starting positions, from which r²SCAN relaxed it, with its middle held. A reconstruction may have been missed.", "The remaining notes are on the crystal's structure and ground state.", "The gap in r²SCAN is typically 20 to 30% too narrow, by our tests."], "caution": "Some of these results are doubtful; see the notes after them.", "structure": {"cell": {"a": 6.693, "b": 6.759, "c": 9.622, "alpha": 88.28, "beta": 69.79, "gamma": 77.73}, "sites": [["Ba", "2i", 0.1691, 0.4515, 0.1514], ["Ca", "2i", 0.2261, 0.9379, 0.8277], ["Ca", "2i", 0.2749, 0.2208, 0.4891], ["Si", "2i", 0.2306, 0.7351, 0.4809], ["Si", "2i", 0.2917, 0.9413, 0.1951], ["Si", "2i", 0.3766, 0.4036, 0.7764], ["O", "2i", 0.0385, 0.6407, 0.5866], ["O", "2i", 0.138, 0.8618, 0.3548], ["O", "2i", 0.1534, 0.0087, 0.0892], ["O", "2i", 0.2275, 0.601, 0.8755], ["O", "2i", 0.2337, 0.2669, 0.7366], ["O", "2i", 0.337, 0.8729, 0.5557], ["O", "2i", 0.4001, 0.1134, 0.2328], ["O", "2i", 0.4252, 0.5454, 0.3722], ["O", "2i", 0.4826, 0.7298, 0.1242]], "relaxed_in": "r²SCAN", "starting_structure": "a measured one from the Crystallography Open Database", "slab": {"atoms": 90, "thickness_A": 18.4, "surface_cell": {"a": 6.76, "b": 9.62, "gamma": 88.3}}}, "values": {"surface_energy_J_per_m2": 0.67, "ionisation_energy_eV": 6.2, "electron_affinity_eV": 0.7, "ionisation_energy_hse06_eV": 6.98, "electron_affinity_hse06_eV": 0.47, "gap_at_face_eV": 5.06, "filled_surface_states_above_valence_top_eV": 0.1, "empty_surface_states_below_conduction_bottom_eV": 0.33, "tensile_surface_stress_averaged_over_directions_N_per_m": 1.5, "outer_atoms_move_out_from_slab_middle_A": {"O": -0.24}}, "ground_state": {"method": "r²SCAN", "program": "dft", "energy_above_hull_meV_per_atom": 0, "magnetic_order": "none"}, "notes_on_the_results": {"notes": ["Relaxing moves O atoms by up to 1.0 Å, so the values are of a face that has rearranged, and may no longer end as it was cut.", "The lowest of the face's empty states lies only 1.04 eV under the vacuum level, and so may reach well outside the face."]}, "run_times": {"this_property": ["The learned potential PET-OMat, first guess at the structure, which DFT may not use (30 atoms): 13 s on 4 vCPUs (AMD EPYC).", "The learned potential PET-OMat, screening and relaxations of candidate slabs, 3 runs (at most 128 atoms): from 5.0 min (1 face) to 33 min (17 faces) on 16 vCPUs (AMD EPYC), summing to 43 min.", "r²SCAN relaxation in a fixed cell, 6 runs (cell with vacuum): from 32 s (60 atoms, 6 k-points, 7 steps) to 88 s (90 atoms, 6 k-points, 9 steps) on 16 vCPUs (AMD EPYC), summing to 4.8 min.", "r²SCAN single point, 12 runs: from 7 s (30 atoms, 36 k-points) to 30 s (90 atoms, 9 k-points, cell with vacuum) on 16 vCPUs (AMD EPYC), summing to 3.6 min.", "r²SCAN single point with band energies, 3 runs (90 atoms, 9 k-points, cell with vacuum): from 78 s (bands at 17 k-points) to 99 s (bands at 20 k-points) on 16 vCPUs (AMD EPYC), summing to 4.5 min.", "r²SCAN single point with band energies, 2 runs (30 atoms, 18 k-points, bands at 1 k-point): 18 to 19 s each on 4 vCPUs (AMD EPYC).", "HSE06 single point with band energies (30 atoms, 18 k-points, bands at 3 k-points): 29 s on 16 vCPUs (AMD EPYC).", "HSE06 single point, 3 runs (60 atoms, 4 k-points, cell with vacuum): 16 to 30 min each on 16 vCPUs (AMD EPYC), summing to 69 min.", "Together these used 34 vCPU-hours.", "These runs were for 3 cuts of its faces together."]}}